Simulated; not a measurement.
{"formula": "RbZn2(HPO4)(PO4)", "space_group": "P-1", "property": "point defect", "of": {"defect": "interstitial Zn"}, "method": {"name": "HSE06 supercell at one k-point, with the atoms held where r²SCAN left them after a search in PBEsol, and corrected for its size", "program": "VASP 6.6.1, with our DFT code for the band gap and the permittivities, and pydefect 0.10.1 for the correction"}, "notes": ["Charges from +2 to 0 were calculated, in a supercell of 84 atoms whose images lie 11.4 Å apart. There, at one mean-value k-point, away from Γ, VASP relaxed seven defect structures with PBEsol, and then, with r²SCAN, the best at each charge that the defect held. A relaxation stops, often at its first step in the second functional, once it is predicted to gain under 4 meV more in the first or 8 meV in the second, and that gain is counted. One that runs out of steps may have up to 50 meV left. The size correction (after Kumagai and Oba) uses a static permittivity of 5.0 to 5.9 by axis.", "Only its likeliest places were calculated, so a lower one may have been missed. Only the nearest neighbours are listed, so longer bonds may be left out.", "The remaining notes are on the crystal's structure and ground state.", "The gap in r²SCAN is typically 20 to 30% too narrow, by our tests."], "caution": "Some of these results are doubtful; see the notes after them.", "structure": {"cell": {"a": 5.237, "b": 8.87, "c": 9.76, "alpha": 75.36, "beta": 77.3, "gamma": 73.74}, "sites": [["Rb", "2i", 0.2079, 0.2064, 0.3213], ["Zn", "2i", 0.1144, 0.1166, 0.7734], ["Zn", "2i", 0.3094, 0.3887, 0.8883], ["H", "2i", 0.44, 0.5797, 0.5963], ["P", "2i", 0.17, 0.7443, 0.9506], ["P", "2i", 0.3876, 0.7471, 0.3862], ["O", "2i", 0.0282, 0.2686, 0.9021], ["O", "2i", 0.0706, 0.9046, 0.8528], ["O", "2i", 0.0849, 0.7971, 0.3863], ["O", "2i", 0.1475, 0.6116, 0.8823], ["O", "2i", 0.4285, 0.6951, 0.5493], ["O", "2i", 0.4557, 0.7265, 0.9757], ["O", "2i", 0.4732, 0.3983, 0.6844], ["O", "2i", 0.4834, 0.1119, 0.6801]], "relaxed_in": "r²SCAN", "starting_structure": "a measured one from the Crystallography Open Database"}, "values": {"host_band_gap_eV": 5.96, "stable_charges": [2, 0], "further_charges_may_be_stable": true, "transition_levels": [{"charges": "+2/0", "above_valence_band_eV": 2.99, "below_conduction_band_eV": 2.97}]}, "ground_state": {"method": "r²SCAN", "program": "our DFT code", "energy_above_hull_meV_per_atom": 0, "magnetic_order": "none"}, "notes_on_the_results": {"notes": ["VASP then ran HSE06 on three of the defect's structures and on the perfect cell, with the atoms held. Those are the states that were stable in r²SCAN or might become so, and the hybrid hasn't tested any other charge. The valence-band top is the perfect cell's highest level, moved by r²SCAN's step from its k-point to the true top, and the gap of 6.0 eV is HSE06's by our DFT code.", "As the Fermi level rises through the gap, the defect's charge goes from +2 to 0. (+2/0) lies 2.99 eV above the valence-band top and 2.97 eV below the conduction-band bottom. It takes more than one electron at once (negative U), and there the charge +1 lies 0.15 eV higher. No negative state was found to be stable in the gap.", "Counting from the valence-band top, the study from r²SCAN's energies, in the same gap, has (+2/0) at 2.97 eV.", "At a charge of +2, it has 4 O at 1.92 to 2.06 Å. At a charge of 0, it has 4 H at 2.86 to 3.04 Å, 10 O at 2.88 to 3.41 Å, 4 P at 3.30 to 3.60 Å, 2 Rb at 3.35 to 3.40 Å and 2 Zn at 3.66 to 3.78 Å.", "No run was made at a negative charge, since the search stops where PBEsol shows no level of the defect's own for more electrons, so such a state isn't ruled out.", "HSE06 often makes so wide a gap too narrow, by a few tenths of an eV or, in the widest, by over 2 eV, so levels may lie further from one edge or both than is given, and one just inside the true gap may be missed."], "on_the_method": {"known_error": "This sort of defect wasn't checked systematically, but donors' levels deeper than 0.1 eV were 0.3 eV from measured ones on average, and anion vacancies' 0.5 eV."}}, "run_times": {"this_property": ["Our DFT code, r²SCAN single point (28 atoms, 24 k-points): 17 s on 4 vCPUs (AMD EPYC).", "Our DFT code, HSE06 single point with band energies (28 atoms, 18 k-points, bands at 1 k-point): 3.2 min on 16 vCPUs (AMD EPYC).", "Our DFT code, r²SCAN single point with band energies (28 atoms, 56 k-points, bands at 4 k-points): 9 s on 16 vCPUs (AMD EPYC).", "Our DFT code, r²SCAN DFPT Γ-point phonons, permittivity and Born charges with their ground state (28 atoms, 24 k-points, further k-points of its own for the field's response): 86 s on 16 vCPUs (AMD EPYC).", "pydefect, finite-size charge corrections, 9 runs: 2 to 3 s each on 4 vCPUs (AMD EPYC), summing to 23 s.", "Its runs, timed or not, include those on the perfect crystal, and the semilocal search for the defect's structures."]}}